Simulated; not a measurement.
{"formula": "CsGdHgSe3", "space_group": "Cmcm", "property": "magnetic order and moments", "units": {"net spin moment": "μB per formula unit", "spin moment of Gd": "μB"}, "notes": ["An atom's calculated moment is the spin within a sphere whose radius is about 0.4 of its shortest bond. That isn't what is measured: in an ionic crystal it leaves out part of the ion's spin, a tenth in one test. So no difference from a measured moment is worked out.", "The measured volume is a single paper's, mostly at room temperature, and other papers' can differ from it by 1 or 2%.", "A ground state's magnetic order is among collinear orders.", "A ground state's net spin moment is of the spins alone.", "A ground state's spin moment of Gd is of the spin within an atomic sphere.", "A hybrid's magnetic order is among a few collinear orders from r²SCAN's search.", "The starting structure is a measured one from the Crystallography Open Database, with 12 atoms in the primitive cell.", "Each ground state has the lowest of a few collinear magnetic orders, which needn't be the real crystal's.", "A method without structure_from relaxed the crystal itself. Its time sums all of its runs on this crystal, with any search of magnetic orders. A method with structure_from starts from that ground state, whose runs its time leaves out, and so does one with relaxed_again_from, which then relaxes the crystal by its own method. Runs on elements and free atoms, which many crystals share, are mostly left out too. Machines differ, so like runs' times can differ severalfold. K-points are counted before symmetry."], "calculated": {"the local density approximation": [{"method": "LDA", "program": "our DFT code", "qualified_as": {"net spin moment": "in its own antiferromagnetic order"}, "values": {"magnetic order": "antiferromagnetic", "net spin moment": 0.0, "spin moment of Gd": 6.86}, "volume_above_measured_percent": -7.0, "vCPU_hours": 5.3, "longest_run": "Our DFT code, LDA single point (24 atoms, 60 k-points, spin-polarised): 15 min on 16 vCPUs (Intel Xeon)"}], "GGAs": [{"method": "AM05", "program": "VASP 6.6.1", "qualified_as": {"net spin moment": "in its own antiferromagnetic order"}, "values": {"magnetic order": "antiferromagnetic", "net spin moment": 0.0, "spin moment of Gd": 6.87}, "volume_above_measured_percent": 1.3}, {"method": "BLYP", "program": "our DFT code", "qualified_as": {"net spin moment": "in its own antiferromagnetic order"}, "values": {"magnetic order": "antiferromagnetic", "net spin moment": 0.0, "spin moment of Gd": 6.87}, "volume_above_measured_percent": 14.8, "vCPU_hours": 2.5, "longest_run": "Our DFT code, BLYP single point with band energies (24 atoms, 72 k-points, bands at 54 k-points, spin-polarised): 4.3 min on 16 vCPUs (Intel Xeon)"}, {"method": "PBE", "program": "VASP 6.6.1", "qualified_as": {"net spin moment": "in its own antiferromagnetic order"}, "values": {"magnetic order": "antiferromagnetic", "net spin moment": 0.0, "spin moment of Gd": 6.88}, "volume_above_measured_percent": 6.0}, {"method": "PBE", "program": "our DFT code", "qualified_as": {"net spin moment": "in its own antiferromagnetic order"}, "values": {"magnetic order": "antiferromagnetic", "net spin moment": 0.0, "spin moment of Gd": 6.89}, "volume_above_measured_percent": 5.8, "vCPU_hours": 1.2, "longest_run": "Our DFT code, PBE single point with band energies (24 atoms, 72 k-points, bands at 41 k-points, spin-polarised): 68 s on 16 vCPUs (AMD EPYC)"}, {"method": "PBEsol", "program": "our DFT code", "qualified_as": {"net spin moment": "in its own antiferromagnetic order"}, "values": {"magnetic order": "antiferromagnetic", "net spin moment": 0.0, "spin moment of Gd": 6.88}, "volume_above_measured_percent": -2.0, "vCPU_hours": 1.7, "longest_run": "Our DFT code, PBEsol single point with band energies (24 atoms, 72 k-points, bands at 50 k-points, spin-polarised): 3.7 min on 16 vCPUs (Intel Xeon)"}, {"method": "PBEsol", "program": "VASP 6.6.1", "qualified_as": {"net spin moment": "in its own antiferromagnetic order"}, "values": {"magnetic order": "antiferromagnetic", "net spin moment": 0.0, "spin moment of Gd": 6.88}, "volume_above_measured_percent": -1.9}, {"method": "revPBE", "program": "our DFT code", "qualified_as": {"net spin moment": "in its own antiferromagnetic order"}, "values": {"magnetic order": "antiferromagnetic", "net spin moment": 0.0, "spin moment of Gd": 6.89}, "volume_above_measured_percent": 11.7, "vCPU_hours": 1.3, "longest_run": "Our DFT code, revPBE single point with band energies (24 atoms, 72 k-points, bands at 54 k-points, spin-polarised): 80 s on 16 vCPUs (AMD EPYC)"}, {"method": "RPBE", "program": "our DFT code", "qualified_as": {"net spin moment": "in its own antiferromagnetic order"}, "values": {"magnetic order": "antiferromagnetic", "net spin moment": 0.0, "spin moment of Gd": 6.89}, "volume_above_measured_percent": 13.5, "vCPU_hours": 2.7, "longest_run": "Our DFT code, RPBE single point with band energies (24 atoms, 72 k-points, bands at 54 k-points, spin-polarised): 4.2 min on 16 vCPUs (Intel Xeon)"}], "GGAs with dispersion forces": [{"method": "BEEF-vdW", "program": "VASP 6.6.1", "qualified_as": {"net spin moment": "in its own antiferromagnetic order"}, "values": {"magnetic order": "antiferromagnetic", "net spin moment": 0.0, "spin moment of Gd": 6.88}, "volume_above_measured_percent": 8.6}, {"method": "optB86b-vdW", "program": "VASP 6.6.1", "qualified_as": {"net spin moment": "in its own antiferromagnetic order"}, "values": {"magnetic order": "antiferromagnetic", "net spin moment": 0.0, "spin moment of Gd": 6.88}, "volume_above_measured_percent": -0.7}, {"method": "optB88-vdW", "program": "VASP 6.6.1", "qualified_as": {"net spin moment": "in its own antiferromagnetic order"}, "values": {"magnetic order": "antiferromagnetic", "net spin moment": 0.0, "spin moment of Gd": 6.88}, "volume_above_measured_percent": 1.2}, {"method": "PBE+D3", "program": "our DFT code", "qualified_as": {"net spin moment": "in its own antiferromagnetic order"}, "values": {"magnetic order": "antiferromagnetic", "net spin moment": 0.0, "spin moment of Gd": 6.88}, "volume_above_measured_percent": -1.1, "vCPU_hours": 0.98, "longest_run": "Our DFT code, PBE+D3 single point with band energies (24 atoms, 72 k-points, bands at 50 k-points, spin-polarised): 51 s on 16 vCPUs (AMD EPYC)"}, {"method": "rev-vdW-DF2", "program": "VASP 6.6.1", "qualified_as": {"net spin moment": "in its own antiferromagnetic order"}, "values": {"magnetic order": "antiferromagnetic", "net spin moment": 0.0, "spin moment of Gd": 6.88}, "volume_above_measured_percent": -0.1}, {"method": "revPBE+D3", "program": "our DFT code", "qualified_as": {"net spin moment": "in its own antiferromagnetic order"}, "values": {"magnetic order": "antiferromagnetic", "net spin moment": 0.0, "spin moment of Gd": 6.88}, "volume_above_measured_percent": -1.6, "vCPU_hours": 1.0, "longest_run": "Our DFT code, revPBE+D3 single point with band energies (24 atoms, 72 k-points, bands at 30 k-points, spin-polarised): 53 s on 16 vCPUs (Intel Xeon)"}, {"method": "rVV10", "program": "VASP 6.6.1", "qualified_as": {"net spin moment": "in its own antiferromagnetic order"}, "values": {"magnetic order": "antiferromagnetic", "net spin moment": 0.0, "spin moment of Gd": 6.88}, "volume_above_measured_percent": 2.6}, {"method": "vdW-DF-cx", "program": "VASP 6.6.1", "qualified_as": {"net spin moment": "in its own antiferromagnetic order"}, "values": {"magnetic order": "antiferromagnetic", "net spin moment": 0.0, "spin moment of Gd": 6.88}, "volume_above_measured_percent": -2.0}, {"method": "vdW-DF2", "program": "VASP 6.6.1", "qualified_as": {"net spin moment": "in its own antiferromagnetic order"}, "values": {"magnetic order": "antiferromagnetic", "net spin moment": 0.0, "spin moment of Gd": 6.87}, "volume_above_measured_percent": 12.4}, {"method": "vdW-DF3-opt2", "program": "VASP 6.6.1", "qualified_as": {"magnetic order": "undecided"}, "values": {"magnetic order": "ferromagnetic", "net spin moment": 7.0, "spin moment of Gd": 6.89}, "volume_above_measured_percent": -1.1}], "meta-GGAs": [{"method": "LAK", "program": "VASP 6.6.1", "qualified_as": {"net spin moment": "in its own antiferromagnetic order"}, "values": {"magnetic order": "antiferromagnetic", "net spin moment": 0.0, "spin moment of Gd": 7.01}, "volume_above_measured_percent": 6.7}, {"method": "r²SCAN", "program": "our DFT code", "qualified_as": {"net spin moment": "in its own antiferromagnetic order"}, "values": {"magnetic order": "antiferromagnetic", "net spin moment": 0.0, "spin moment of Gd": 6.99}, "volume_above_measured_percent": 3.0, "vCPU_hours": 1.1, "longest_run": "Our DFT code, r²SCAN single point with band energies (24 atoms, 72 k-points, bands at 62 k-points, spin-polarised): 85 s on 16 vCPUs (AMD EPYC)"}, {"method": "r²SCAN", "program": "VASP 6.6.1", "qualified_as": {"net spin moment": "in its own antiferromagnetic order"}, "values": {"magnetic order": "antiferromagnetic", "net spin moment": 0.0, "spin moment of Gd": 6.98}, "volume_above_measured_percent": 2.8}, {"method": "r²SCAN", "program": "ABINIT 10.8.3", "qualified_as": {"magnetic order": "undecided"}, "caution": "Some of these results are doubtful; see the notes after them.", "values": {"magnetic order": "ferromagnetic", "net spin moment": 7.0, "spin moment of Gd": 6.99}, "volume_above_measured_percent": 3.3, "notes_on_the_results": {"notes": ["The rougher runs and the final ones disagree by far more than their k-points explain, so they probably reached different fillings of the orbitals. So the differences from parallel spins in the list aren't couplings of the spins and aren't counted as such, and the order is in doubt."]}}, {"method": "r²SCAN+D3", "program": "our DFT code", "qualified_as": {"net spin moment": "in its own antiferromagnetic order"}, "values": {"magnetic order": "antiferromagnetic", "net spin moment": 0.0, "spin moment of Gd": 6.99}, "volume_above_measured_percent": -0.3, "vCPU_hours": 1.4, "longest_run": "Our DFT code, r²SCAN+D3 relaxation (12 atoms, 24 k-points, spin-polarised, 7 steps): 65 s on 16 vCPUs (Intel Xeon)"}, {"method": "r²SCAN+D4", "program": "our DFT code", "qualified_as": {"net spin moment": "in its own antiferromagnetic order"}, "values": {"magnetic order": "antiferromagnetic", "net spin moment": 0.0, "spin moment of Gd": 6.99}, "volume_above_measured_percent": 1.0, "vCPU_hours": 1.3, "longest_run": "Our DFT code, r²SCAN+D4 single point with band energies (24 atoms, 72 k-points, bands at 62 k-points, spin-polarised): 59 s on 16 vCPUs (AMD EPYC)"}, {"method": "r²SCAN+rVV10", "program": "our DFT code", "qualified_as": {"net spin moment": "in its own antiferromagnetic order"}, "values": {"magnetic order": "antiferromagnetic", "net spin moment": 0.0, "spin moment of Gd": 6.99}, "volume_above_measured_percent": -0.7, "vCPU_hours": 1.0, "longest_run": "Our DFT code, r²SCAN+rVV10 single point with band energies (24 atoms, 72 k-points, bands at 50 k-points, spin-polarised): 52 s on 16 vCPUs (AMD EPYC)"}], "hybrid functionals": [{"method": "B3LYP", "program": "our DFT code", "qualified_as": {"net spin moment": "in its own antiferromagnetic order"}, "values": {"magnetic order": "antiferromagnetic", "net spin moment": 0.0, "spin moment of Gd": 7.0}, "volume_above_measured_percent": 11.1, "vCPU_hours": 12, "longest_run": "Our DFT code, B3LYP single point (24 atoms, 8 k-points, spin-polarised): 7.2 min on 32 vCPUs (Intel Xeon)"}, {"method": "HSE06", "program": "our DFT code", "qualified_as": {"net spin moment": "in its own antiferromagnetic order"}, "values": {"magnetic order": "antiferromagnetic", "net spin moment": 0.0, "spin moment of Gd": 7.01}, "volume_above_measured_percent": 4.2, "vCPU_hours": 9.6, "longest_run": "Our DFT code, HSE06 single point (24 atoms, 8 k-points, spin-polarised): 5.1 min on 32 vCPUs (AMD EPYC)"}, {"method": "HSE06+D3", "program": "our DFT code", "qualified_as": {"magnetic order": "undecided", "net spin moment": "in its own antiferromagnetic order"}, "values": {"magnetic order": "antiferromagnetic", "net spin moment": 0.0, "spin moment of Gd": 7.01}, "volume_above_measured_percent": -5.0, "vCPU_hours": 9.3, "longest_run": "Our DFT code, HSE06+D3 single point (24 atoms, 8 k-points, spin-polarised): 6.0 min on 32 vCPUs (Intel Xeon)"}, {"method": "HSEsol", "program": "our DFT code", "qualified_as": {"net spin moment": "in its own antiferromagnetic order"}, "values": {"magnetic order": "antiferromagnetic", "net spin moment": 0.0, "spin moment of Gd": 7.01}, "volume_above_measured_percent": -1.2, "vCPU_hours": 51, "longest_run": "Our DFT code, HSEsol relaxation (24 atoms, 8 k-points, spin-polarised, 6 steps): 31 min on 32 vCPUs (Intel Xeon)"}, {"method": "PBE0", "program": "our DFT code", "qualified_as": {"magnetic order": "undecided", "net spin moment": "in its own antiferromagnetic order"}, "values": {"magnetic order": "antiferromagnetic", "net spin moment": 0.0, "spin moment of Gd": 7.01}, "volume_above_measured_percent": 3.9, "vCPU_hours": 11, "longest_run": "Our DFT code, PBE0 single point (24 atoms, 8 k-points, spin-polarised): 7.2 min on 32 vCPUs (Intel Xeon)"}, {"method": "r²SCAN0", "program": "our DFT code", "qualified_as": {"net spin moment": "in its own antiferromagnetic order"}, "values": {"magnetic order": "antiferromagnetic", "net spin moment": 0.0, "spin moment of Gd": 7.03}, "volume_above_measured_percent": 2.5, "vCPU_hours": 13, "longest_run": "Our DFT code, r²SCAN0 single point (24 atoms, 8 k-points, spin-polarised): 9.5 min on 32 vCPUs (Intel Xeon)"}, {"method": "r²SCANh", "program": "our DFT code", "qualified_as": {"net spin moment": "in its own antiferromagnetic order"}, "values": {"magnetic order": "antiferromagnetic", "net spin moment": 0.0, "spin moment of Gd": 7.02}, "volume_above_measured_percent": 2.7, "vCPU_hours": 13, "longest_run": "Our DFT code, r²SCANh single point (24 atoms, 8 k-points, spin-polarised): 13 min on 32 vCPUs (Intel Xeon)"}]}, "without_a_value": [{"methods": ["SCAN in VASP"], "why": "Our set-up doesn't run it."}, {"methods": ["revTPSS in VASP"], "why": "Our set-up doesn't run it."}, {"methods": ["MS2 in VASP"], "why": "Our set-up doesn't run it."}, {"methods": ["r²SCAN-L in VASP"], "why": "Our set-up doesn't run it."}, {"methods": ["OFR2 in VASP"], "why": "Our set-up doesn't run it."}, {"methods": ["linear response for U and V", "linear response for U and V in r²SCAN"], "why": "Our set-up doesn't run it: Linear response is set up here to give a U to the d shells of Sc to Cu, Y to Ag and Hf to Au, and this crystal has none of those."}]}